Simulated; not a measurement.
{"formula": "Cu2ZnSiS4", "space_group": "Pmn2_1", "property": "point defect", "of": {"defect": "Mg on Cu's site"}, "method": {"name": "r²SCAN supercell at one k-point, searched from several starting structures in PBEsol, corrected for its size, and set against HSE06's band edges", "program": "VASP 6.6.1, with our DFT code for the band edges and the permittivity, and pydefect 0.10.1 for the correction", "known_error": "Twenty donors' levels were 0.15 eV from measured ones on average, but the seven deeper than 0.1 eV were 0.4 off and the worst 1.4; formation energies were 0.5 eV off for Schottky and Frenkel pairs, nearly all in halides, and a like calculation of neutral oxygen vacancies was 0.8 eV off."}, "notes": ["Charges from +1 to −1 were calculated, in a supercell of 64 atoms whose images lie 11.5 Å apart. There, at one mean-value k-point, away from Γ, VASP relaxed nine defect structures with PBEsol, and then, with r²SCAN, the best at each charge that the defect held. A relaxation stops, often at its first step in the second functional, once it is predicted to gain under 4 meV more in the first or 8 meV in the second, and that gain is counted. One that runs out of steps may have up to 50 meV left. The size correction (after Kumagai and Oba) uses a static permittivity of 8.2 to 9.2 by axis.", "This Mg has its usual valence at a charge of +1, so at −1 the last electrons may be trapped on the host's atoms beside it, or lie in its own 3s shell. Only the nearest neighbours are listed, so longer bonds may be left out. HSE06 often makes so wide a gap too narrow, by a few tenths of an eV or, in the widest, by over 2 eV, so levels may lie further from one edge or both than is given, and one just inside the true gap may be missed. The edges' error also passes into the formation energies of charged states, and of those with a shallow or localised carrier.", "The remaining notes are on the crystal's structure and ground state.", "r²SCAN puts Cu's and Ag's filled d levels too high, so such a compound's gap is typically 0.6 to 1.1 eV too narrow, and can close."], "caution": "Some of these results are doubtful; see the notes after them.", "structure": {"cell": {"a": 7.311, "b": 6.41, "c": 6.116}, "sites": [["Cu", "4b", 0.248, 0.1717, 0], ["Zn", "2a", 0, 0.3483, 0.4908], ["Si", "2a", 0, 0.6702, 0.9897], ["S", "2a", 0, 0.3553, 0.8738], ["S", "2a", 0, 0.6804, 0.3405], ["S", "4b", 0.2371, 0.8341, 0.8712]], "relaxed_in": "r²SCAN", "starting_structure": "a measured one from the Crystallography Open Database"}, "values": {"host_band_gap_eV": 2.67, "stable_charges": [1, -1], "transition_levels": [{"charges": "+1/-1", "above_valence_band_eV": 2.46, "below_conduction_band_eV": 0.21}], "formation_energy_with_fermi_level_at_valence_band_top_eV": {"+1": -0.15, "-1": 4.78}, "formation_energy_with_fermi_level_in_mid_gap_eV": 1.19, "growth_for_these_energies": {"favours_the_defect": "most", "chemical_potentials_from_elements_at_0_K_eV": {"Mg": -2.45, "Cu": -0.06}, "in_equilibrium_with": ["solid Cu₄Si from our own calculations", "solid SiS₂ from the Materials Project", "solid ZnS from the Materials Project", "solid Mg₂SiS₄ from the Materials Project"]}}, "ground_state": {"method": "r²SCAN", "program": "our DFT code", "energy_above_hull_meV_per_atom": 0, "magnetic_order": "none"}, "notes_on_the_results": {"notes": ["Aligned by the mean electrostatic potential, HSE06's valence-band top lies 0.72 eV below r²SCAN's, and its conduction-band bottom 0.14 eV above r²SCAN's, whose gap is 1.80 eV with the supercell's settings. Unless it is said below, a deep level stays put while those edges move, so its depth changes by that edge's shift.", "The level (+1/−1) takes more than one electron at once (negative U), and there the charge 0 lies 0.16 eV higher by a hydrogen-like estimate.", "At a charge of +1, it has 4 S at 2.40 Å, where Cu had 4 S at 2.27 to 2.30 Å. At a charge of −1, it has 4 S at 2.38 to 2.53 Å and 1 Zn at 2.83 Å, where Cu had 4 S at 2.27 to 2.30 Å, and lies 0.3 Å off the site, and one Zn atom has moved 0.8 Å towards the defect's site.", "At a charge of −1 each of the search's usual starting structures that settled in PBEsol left the extra electrons in its conduction band, which lies too low, or just below it, in an orbital that reaches far from the defect. In the perfect supercell, the best of nine other k-points puts the lowest empty level 0.57 eV higher than the usual one does. So four distorted starting structures were relaxed again at that k-point, whose total energies can't be set against the usual one's. The lowest structure that kept those electrons localised was relaxed in r²SCAN at the usual k-point, and kept them there too. Their orbital's largest share, 14%, is on one Zn. In that structure one Zn and one Si have closed up from 3.66 to 2.40 Å apart, and have 14% and 11% of the orbital.", "With the Fermi level less than 0.15 eV above the valence-band top its energy is below zero, so it would form until it had pushed the Fermi level back.", "Another form of this crystal is 2 meV per atom lower, so this one may be unstable to a distortion that this supercell can't hold."]}, "run_times": {"this_property": ["Our DFT code, r²SCAN single point (16 atoms, 36 k-points): 14 s on 4 vCPUs (AMD EPYC).", "Our DFT code, HSE06 single point with band energies (16 atoms, 36 k-points, bands at 1 k-point): 91 s on 16 vCPUs (AMD EPYC).", "Our DFT code, r²SCAN single point with band energies (16 atoms, 64 k-points, bands at 4 k-points): 20 s on 4 vCPUs (AMD EPYC).", "Our DFT code, r²SCAN DFPT Γ-point phonons, permittivity and Born charges with their ground state (16 atoms, 54 k-points, 54-point k-mesh for the density and further k-points of its own for the field's response): 68 s on 16 vCPUs (AMD EPYC).", "pydefect, finite-size charge corrections, 9 runs: 1 to 3 s each on 4 vCPUs (AMD EPYC), summing to 18 s.", "Its runs, timed or not, include those on the perfect crystal, and any on an element, but not those behind its hull of competing phases."]}}